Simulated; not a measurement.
{"formula": "InAsS4", "space_group": "I-4", "property": "phonon spectrum", "method": {"name": "harmonic phonons by finite displacements in r²SCAN+rVV10", "program": "The DFT code for the forces and phonopy 4.13 for the interpolation, with our own scripts for the force constants and sums", "known_error": "In our tests of r²SCAN on insulators without moments, the highest optical frequency at Γ, without any longitudinal shift, was typically 1.3% from the measured one (91 crystals) and the entropy at 298 K 1.2% (62), with nine in ten within about 6 and 4%, but one soft polar mode was 30% too low."}, "notes": ["The force constants are from frozen waves at 4 distinct wavevectors, on a superlattice that is at least 11 Å across.", "The LO–TO splitting is from Born charges and ε∞ found by perturbation theory with r²SCAN.", "The optical frequencies at Γ are without the shift of the longitudinal modes.", "The sums over the modes are given whether or not the crystal survives to each temperature, and leave out anharmonicity and thermal expansion.", "An instability between the calculated wavevectors could be missed, as could a weak one to a uniform strain.", "The Debye temperature is that of a Debye spectrum with the same mean frequency, and can lie far from the usual one, which rests on the sound waves.", "The dispersion's lines are in the reciprocal axes of the conventional cell, and run from Γ up to the wave that doubles the primitive cell. A point with * is interpolated, which is least sure for the lowest branches, and can make a real mode imaginary. At ζ = 0 the longitudinal modes have their shift for that direction.", "Wavevectors q are in the reciprocal axes of the conventional cell.", "The remaining notes are on the crystal's structure and ground state.", "The gap in r²SCAN+rVV10 is typically 20 to 30% too narrow, by our tests."], "values": {"has_imaginary_modes": false, "highest_frequency_cm-1": 431, "optical_frequencies_at_gamma_cm-1": [79, 79, 110, 139, 143, 143, 192, 272, 307, 310, 310, 375, 396, 411, 411], "highest_longitudinal_frequency_at_gamma_cm-1": 427, "frequencies_at_zone_boundary_cm-1": {"q = (1/2, 0, 1/2)": [36, 50, 72, 75, 90, 113, 132, 136, 146, 183, 283, 300, 317, 321, 375, 401, 415, 426], "q = (1/2, 1/2, 0)": [49, 57, 68, 74, 85, 108, 134, 136, 145, 191, 301, 301, 307, 310, 376, 405, 407, 431], "q = (0, 0, 1)": [60, 60, 82, 82, 85, 110, 134, 134, 147, 173, 291, 304, 319, 319, 373, 417, 419, 419]}, "dispersion_cm-1": {"(ζ, 0, 0)": {"ζ = 0": [0, 0, 0, 79, 87, 110, 139, 143, 147, 192, 272, 307, 310, 331, 375, 396, 411, 427], "ζ = 1/4*": [28, 33, 45, 78, 88, 109, 133, 142, 145, 189, 275, 299, 316, 328, 376, 397, 412, 427], "ζ = 1/2*": [46, 60, 68, 72, 86, 104, 135, 139, 143, 183, 284, 298, 314, 324, 376, 402, 414, 425], "ζ = 3/4*": [57, 63, 75, 78, 87, 104, 137, 138, 143, 176, 290, 302, 315, 321, 374, 410, 418, 422], "ζ = 1": [60, 60, 82, 82, 85, 110, 134, 134, 147, 173, 291, 304, 319, 319, 373, 417, 419, 419]}, "(ζ, ζ, 0)": {"ζ = 0": [0, 0, 0, 79, 87, 110, 139, 143, 147, 192, 272, 307, 310, 331, 375, 396, 411, 427], "ζ = 1/8*": [21, 24, 33, 80, 86, 110, 135, 144, 146, 191, 274, 305, 310, 331, 375, 396, 412, 427], "ζ = 1/4*": [38, 46, 58, 81, 83, 109, 128, 141, 146, 190, 279, 303, 308, 327, 376, 399, 412, 427], "ζ = 3/8*": [46, 57, 70, 74, 83, 108, 129, 139, 146, 191, 290, 303, 306, 319, 376, 402, 410, 429], "ζ = 1/2": [49, 57, 68, 74, 85, 108, 134, 136, 145, 191, 301, 301, 307, 310, 376, 405, 407, 431]}, "(0, 0, ζ)": {"ζ = 0": [0, 0, 0, 79, 79, 131, 139, 143, 143, 198, 272, 310, 310, 323, 375, 411, 411, 417], "ζ = 1/4*": [22, 22, 36, 81, 81, 127, 140, 141, 141, 194, 274, 312, 312, 321, 375, 412, 412, 417], "ζ = 1/2*": [42, 42, 66, 83, 83, 117, 137, 137, 142, 186, 280, 315, 315, 315, 375, 415, 415, 417], "ζ = 3/4*": [55, 55, 82, 83, 83, 111, 135, 135, 145, 177, 287, 308, 318, 318, 374, 417, 418, 418], "ζ = 1": [60, 60, 82, 82, 85, 110, 134, 134, 147, 173, 291, 304, 319, 319, 373, 417, 419, 419]}}, "density_of_states": {"bin_width_cm-1": 25, "percent_of_modes": [0, 6, 12, 10, 6, 15, 1, 5, 0, 0, 0, 6, 15, 1, 1, 5, 12, 4]}, "mean_frequency_cm-1": 215, "mean_frequency_by_element_cm-1": {"In": 120, "As": 224, "S": 237}, "debye_temperature_of_the_mean_frequency_K": 413, "widest_gap_cm-1": 74, "branch_groups": [{"branches": 5, "range_cm-1": [0, 90], "kinetic_energy_percent": {"S": 50, "In": 36, "As": 14}}, {"branches": 4, "range_cm-1": [101, 157], "kinetic_energy_percent": {"S": 62, "As": 21, "In": 17}}, {"branches": 1, "range_cm-1": [173, 198], "kinetic_energy_percent": {"S": 60, "As": 36}}, {"branches": 4, "range_cm-1": [272, 331], "kinetic_energy_percent": {"S": 87, "In": 12}}, {"branches": 1, "range_cm-1": [373, 377], "kinetic_energy_percent": {"S": 99}}, {"branches": 3, "range_cm-1": [396, 431], "kinetic_energy_percent": {"S": 65, "As": 35}}], "zero_point_energy_meV_per_atom": 40.0, "vibrational_free_energy_meV_per_atom": {"50 K": 39, "100 K": 35, "200 K": 17, "298 K": -11, "600 K": -138, "1000 K": -365}, "vibrational_entropy_J_per_K_mol_atoms": {"50 K": 4.5, "100 K": 11.6, "200 K": 23.1, "298 K": 31.6, "600 K": 47.9, "1000 K": 60.4}, "isochoric_heat_capacity_J_per_K_mol_atoms": {"50 K": 7.4, "100 K": 13.3, "200 K": 19.8, "298 K": 22.2, "600 K": 24.2, "1000 K": 24.7}, "isochoric_specific_heat_at_298_K_J_per_g_K": 0.42, "mean_on_site_force_constant_N_per_m": {"In": 156, "As": 317, "S": 137}, "rms_displacement_along_one_axis_at_298_K_Å": {"In": 0.123, "As": 0.111, "S": 0.135}, "rms_displacement_along_one_axis_at_0_K_Å": {"In": 0.044, "As": 0.043, "S": 0.059}, "rms_displacement_by_axis_at_298_K_Å": {"In": {"c": 0.13, "perpendicular to c": 0.119}, "As": {"c": 0.109, "perpendicular to c": 0.112}, "S": {"c": 0.146, "perpendicular to c": 0.129}}}, "structure": {"cell": {"a": 5.703, "c": 9.33}, "sites": [["In", "2a", 0, 0, 0], ["As", "2c", 0, 0.5, 0.25], ["S", "8g", 0.2063, 0.2518, 0.3744]], "relaxed_in": "r²SCAN+rVV10", "starting_structure": "a calculated one from the Alexandria database"}, "ground_state": {"method": "r²SCAN+rVV10", "program": "dft", "energy_above_hull_meV_per_atom": 84, "magnetic_order": "none"}, "notes_on_the_results": {"notes": ["The zone's boundary is listed only where a wave doubles the cell. The softest mode there has 46% of its kinetic energy on In, 32% on S and 22% on As. In moves furthest."]}, "run_times": {"this_property": ["r²SCAN+rVV10 single point, 11 runs (6 atoms, 6×6×6 k-mesh): 10 to 24 s each on 4 vCPUs (AMD EPYC), summing to 3.4 min.", "r²SCAN+rVV10 single point, 32 runs (12 atoms, 108 k-points): 10 to 17 s each on 16 vCPUs (AMD EPYC), summing to 7.0 min.", "r²SCAN DFPT permittivity and Born charges with their ground state (6 atoms, 5×5×5 k-mesh, further k-points of its own for the field's response): 16 s on 4 vCPUs (Intel Xeon 6975P-C).", "phonopy, phonon spectrum and thermal properties from given force constants (6 atoms): 2 s on 4 vCPUs (Intel Xeon).", "phonopy, phonon density of states from given force constants (6 atoms): 2 s on 4 vCPUs (Intel Xeon).", "phonopy, phonon dispersion from given force constants (6 atoms): 3 s on 4 vCPUs (Intel Xeon).", "Together these used 2.1 vCPU-hours."]}}